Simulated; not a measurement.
{"formula": "Zr4CoAg", "space_group": "P4/mmm", "property": "magnetocrystalline anisotropy and orbital moments", "method": {"name": "r²SCAN with spin–orbit coupling, in the projected form, by second variation, summed by tetrahedra", "program": "dft", "known_error": "On 20 ferromagnetic metals in our tests, given their measured structures and orders, it had the measured easy direction for 16 and the anisotropy constant within a factor of two for 10, but another order can reverse its sign. r²SCAN has no unique form for spins that can tilt. On 60 random magnets with small cells, in the DFT code but with smearing, older PAW data and coarser k-meshes, the spin–orbit part in its multicollinear form, which we trust less, differed from the projected form's by a median of 21%, and had the other sign for 6. In the projected form, second variation came within 10% of self-consistent runs for 56 of the 58 of those that had both."}, "notes": ["The anisotropy is for 0 K, and includes the dipolar energy. We haven't tested the orbital moments against measurements.", "An element's sites are numbered as they come in the structure.", "The remaining notes are on the crystal's structure and ground state.", "r²SCAN puts the magnetic metals Cr, Fe and Co too low in energy beside many of their compounds, so one that has been made can seem unstable, most of all where that element is among its competing phases.", "r²SCAN can give a metal moments that are too large, or that the real one lacks, and can choose the wrong order."], "caution": "The crystal's structure or ground state is in some doubt; see the notes after the results.", "structure": {"cell": {"a": 3.226, "c": 11.518}, "sites": [["Zr", "2g", 0, 0, 0.3267], ["Zr", "2h", 0.5, 0.5, 0.1408], ["Co", "1a", 0, 0, 0], ["Ag", "1d", 0.5, 0.5, 0.5]], "relaxed_in": "r²SCAN", "starting_structure": "a calculated one, made by putting other elements into a structure from the Materials Project or the Crystallography Open Database and relaxing it with the learned potential PET-OMat"}, "values": {"anisotropy_constant_MJ_per_m3": -0.18, "anisotropy_energy_meV_per_magnetic_atom": -0.14, "easy_plane_at_right_angles_to": "c", "direction_is_clear_of_the_k_point_error": true, "orbital_moments_μB": {"spins along c": {"Zr1": -0.003, "Zr2": -0.007, "Co": 0.053}, "spins along a": {"Zr1": -0.001, "Zr2": -0.006, "Co": 0.06}}}, "ground_state": {"method": "r²SCAN", "program": "dft", "energy_above_hull_meV_per_atom": 4, "magnetic_order": "antiferromagnetic", "kind_of_order_is_decided_in_this_method": false}, "notes_on_the_results": {"notes": ["In the calculated order, spins are parallel out to 10.20 Å, and opposed in all of the Co–Co pairs at 11.52 Å and in none at 11.63 Å. The real crystal's pattern can be another.", "Spin–orbit coupling is added to the collinear state by second variation. In r²SCAN the spin moments within atomic spheres are Zr1 ±0.03, Zr2 ±0.06, Co ±1.55 μB.", "The spins lie in the plane at right angles to c. Along c they cost 0.135 meV per magnetic atom more, so K = −0.181 MJ/m³, to within about 0.005 from the k-points and how they are summed.", "In meV per magnetic atom, the energy along a less that along c is made of −0.112 from spin–orbit coupling in second variation with smearing, −0.007 from removing the smearing and −0.016 from the dipolar fields between the atoms (without a sample's shape). Half the change in each element's spin–orbit energy is Zr −0.070, Co −0.031, Ag −0.009. That splits what two elements cause together equally between them, and would add up to the first part if second order were exact.", "Orbital moments are means over a site's atoms, projected on orthogonalised (Löwdin) atomic orbitals, in second variation, and positive where parallel to the atom's spin.", "The dipolar part is summed over the spin density of the run without spin–orbit coupling. It leaves out each atom's field on itself, taking an atom to be all the points that lie nearest to it. With touching spheres as the atoms, it would be −0.015 meV per magnetic atom, in place of −0.016.", "In its projected form, r²SCAN sees the spin density only along the direction that is being tested, so a tilt of the spins away from that direction has no exchange field.", "The finest k-mesh has 1,296 points. The directions' energies are summed on it by tetrahedra, which have no smearing but converge more slowly with the k-mesh. The density, the spin and orbital moments and the elements' shares have a Gaussian smearing of 0.1 eV. The PAW data and the cutoff, of 561 eV, are the defaults of the DFT code.", "The remaining notes are on the crystal's structure and ground state.", "The magnetic order is undecided, since the lowest states are too close to rank with confidence."]}, "run_times": {"this_property": ["r²SCAN single point (12 atoms, 162 k-points, spin-polarised): 39 s on 4 vCPUs (Intel Xeon).", "NumPy and SciPy, dipolar sum over the spin density: 11 s on 4 vCPUs (Intel Xeon).", "r²SCAN single point with force-theorem magnetic anisotropy, continued from the converged state, 2 runs (12 atoms, 162 k-points, spin-polarised): 1.9 min and 5.6 min (1,296-point k-mesh for the non-self-consistent bands) on 4 vCPUs (Intel Xeon).", "Together these used 33 vCPU-minutes."]}}